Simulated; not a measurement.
{"series": "cyclo[CCCH2CH2CCHCH2CH2]*, on the clean faces of conductors", "what_changes": "the face", "about": "These values are gathered from the members' own records, and the series may have further members that aren't given here. A pair of members is compared in the methods that have both. The methods disagree on it if two put it in opposite orders, each by more than any stated margin, and it's otherwise too close to tell if one is within that margin. Signs are counted likewise. A percentage is null where the mean size is within the margin. Agreement between methods doesn't show that they're right.", "quantities": [{"quantity": "the energy of 8 CH4(g) → cyclo[CCCH2CH2CCHCH2CH2]* + 11.5 H2(g), in eV", "methods_and_checks": ["Plane-wave PAW DFT. rev-vdW-DF2 made the structures and vibrations, from starts that learned potentials proposed, and r²SCAN+rVV10, optB88-vdW and RPBE are single points on those structures. optB88-vdW is close kin to rev-vdW-DF2, so their agreement shows little, and RPBE has no dispersion, so it binds large fragments too weakly. A star marks what is adsorbed. Each fragment is alone in its cell on a clean face, where a film that grows is crowded and rough. Energies are electronic, with no zero-point energy unless they say so. Against 9 binding energies of H, O and small molecules on Ru, Rh and Ir, derived from measurements, the mean absolute error was 0.33 eV (29% of the mean size) in rev-vdW-DF2, 0.49 (43%) in r²SCAN+rVV10, 0.33 (29%) in optB88-vdW and 0.29 (25%) in RPBE. In rev-vdW-DF2, all of them were too strong. RPBE's error is mostly that of NH₃ and two alkanes, which it binds too weakly or not at all. In rev-vdW-DF2, 7 differences between them of over 0.2 eV (0.61 on average) were 25% off, and 100% had the right sign. So rev-vdW-DF2 missed our pass mark (0.2 eV and 25%, with differences under 50% off and 85% right in sign). Trends between faces are barely tested. No measured case had a halogen, a precursor or a large ligand, or was on Mo or a compound."], "members": [{"member": "Ir(100)", "rev-vdW-DF2": 5.79, "r²SCAN+rVV10": 6.34, "optB88-vdW": 5.97, "RPBE": 8.83}, {"member": "Ir(211)", "rev-vdW-DF2": 5.55, "r²SCAN+rVV10": 6.19, "optB88-vdW": 5.69, "RPBE": 8.32}], "agreement": {"margin": 0.05, "all methods but RPBE": {"on_each_member's_sign": {"agree": 2, "disagree": 0}, "on_each_pair's_order": {"agree": 1, "disagree": 0}}, "all methods": {"on_each_member's_sign": {"agree": 2, "disagree": 0}, "on_each_pair's_order": {"agree": 1, "disagree": 0}}, "r²SCAN+rVV10 against rev-vdW-DF2": {"on_each_member's_sign": {"agree": 2, "disagree": 0}, "on_each_pair's_order": {"agree": 1, "disagree": 0}, "mean_difference": 0.595, "mean_absolute_difference_as_percent_of_the_mean_size": 10.5, "mean_absolute_difference_in_changes_between_members_as_percent_of_their_mean_size": 37.5}, "optB88-vdW against rev-vdW-DF2": {"on_each_member's_sign": {"agree": 2, "disagree": 0}, "on_each_pair's_order": {"agree": 1, "disagree": 0}, "mean_difference": 0.16, "mean_absolute_difference_as_percent_of_the_mean_size": 2.8, "mean_absolute_difference_in_changes_between_members_as_percent_of_their_mean_size": 16.7}, "RPBE against rev-vdW-DF2": {"on_each_member's_sign": {"agree": 2, "disagree": 0}, "on_each_pair's_order": {"agree": 1, "disagree": 0}, "mean_difference": 2.91, "mean_absolute_difference_as_percent_of_the_mean_size": 51.2, "mean_absolute_difference_in_changes_between_members_as_percent_of_their_mean_size": 112.5}}}]}